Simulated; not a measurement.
{"material": "Ge/Al₀.₈₁₂₅Ga₀.₁₈₇₅As₀.₈₇₅P₀.₁₂₅ on Ge(110)", "family": "junctions between semiconductors of different families", "design": {"substrate": "Ge", "face": "110", "first": "Ge", "second": "Al0.8125Ga0.1875As0.875P0.125"}, "junction": "Ge/Al₀.₈₁₂₅Ga₀.₁₈₇₅As₀.₈₇₅P₀.₁₂₅ on Ge(110)", "substrate": "Ge", "face": "110", "method": "VASP. Each layer is strained to the substrate's lattice and relaxed in r²SCAN+rVV10. Its band edges are HSE06's, plus the shift that spin–orbit coupling gives the valence edge in r²SCAN. A superlattice of the two, relaxed in r²SCAN, lines them up. An alloy's conduction edge is the centre of its lowest unfolded valley. Its valence edge comes from the centre of its cell's three top levels, split again by the standard three-band formula, with its parents' calculated splitting under this strain and the cell's own strength of spin–orbit coupling.", "check_against_measurements": {"summary": "Against 14 measured junctions between families, the barrier for holes missed by 0.38 eV on average and by up to 0.75. Ten have germanium or its tin alloy as one side, six of them from one laboratory, and all ten steps came out too large in size. Only two join a III–V to a II–VI, and both came out about 0.2 eV too small. The other two, with silicon and copper chloride, came out 0.6 eV too small, and silicon-rich layers were left out of these rules after that was seen. Ten were measured on (001), where the offset depends on the interface's make-up, and all were calculated on (110). Barriers for electrons missed by 0.34 on average, their changes were no better than predicting none, and the gaps weren't scored.", "properties": {"barrier for holes": {"bar": "missed, with values 0.38 eV off on average against a bar of 0.34, though its error in a change is 0.17 where predicting no change has 0.49", "least_change_taken_as_resolved": "0.65 eV"}}, "failed": {"barrier for electrons": "an error in a change of 0.34 eV, against a bar of 0.17 and 0.33 for predicting no change"}}, "limits": "The atoms are at rest and the interfaces abrupt. Each layer is taken as coherent and uniform, whether or not it could be grown so. This method's gaps are mostly too small, by up to about 0.3 eV in cubic III–V compounds, 0.5 in cubic II–VI ones and 0.9 in ZnO, so it can close a narrow gap that is really open. Real interfaces between families mix and dope each other, which is left out. Against the centre of the top levels in cells of 256 atoms, in r²SCAN without spin–orbit coupling, an alloy's valence edge was mostly within 0.04 eV, but up to 0.12 too low in alloys of very unlike anions, whose highest, partly localised level lay up to 0.18 above it. The small cell also mixes the valleys, so the conduction edge can lie 0.3 eV above the cell's lowest level, and is then uncertain by about 0.1.", "definition": "A barrier is the step in energy that a carrier meets in passing from the first layer into the second, as the mean of the superlattice's two interfaces. For electrons it is the second layer's conduction edge less the first's, and for holes the first layer's valence edge less the second's.", "barriers_eV": {"HSE06": {"electrons": 0.086, "holes": 1.169}, "HSE06 with spin–orbit coupling": {"electrons": 0.086, "holes": 1.181}}, "alignment_as_calculated": "of type I, with both carriers in the first layer, though its smaller barrier is near enough to zero for the method's error to change the type", "first_layer": {"material": "Ge", "cell": "four atoms", "unstrained_a_by_Vegards_law_A": 5.65, "mean_strain_in_plane_percent": 0.0, "strain_along_growth_axis_percent": -0.0, "mean_tensile_stress_in_plane_GPa": -0.1, "mean_bond_lengths_A": {"Ge–Ge": 2.447}, "band_gap_eV": {"HSE06": 0.812, "HSE06 with spin–orbit coupling": 0.716}, "HSE06_valleys_above_conduction_edge_eV": {"L": [-0.0, -0.0, 0.0, 0.0], "Γ": [0.09], "Δ": [0.24, 0.24, 0.24], "X": [0.44, 0.44, 0.44]}, "r2SCAN_splitting_of_top_two_valence_bands_eV": 0.0, "structure_before_relaxing": {"cell_A": [[3.995, 0.0, 0.0], [0.0, 5.65, 0.0], [0.0, 0.0, 3.995]], "symbols": ["Ge", "Ge", "Ge", "Ge"], "positions_A": [[0.0, 0.0, 0.999], [0.0, 1.412, 2.996], [1.998, 2.825, 2.996], [1.998, 4.238, 0.999]]}, "structure_after_relaxing": {"cell_A": [[3.995, 0.0, 0.0], [0.0, 5.65, 0.0], [0.0, 0.0, 3.995]], "symbols": ["Ge", "Ge", "Ge", "Ge"], "positions_A": [[0.0, 0.0, 0.999], [0.0, 1.412, 2.996], [1.998, 2.825, 2.996], [1.998, 4.238, 0.999]]}}, "second_layer": {"material": "Al0.8125Ga0.1875As0.875P0.125", "cell": "one special quasirandom structure of 32 atoms", "unstrained_a_by_Vegards_law_A": 5.637, "mean_strain_in_plane_percent": 0.23, "strain_along_growth_axis_percent": -0.13, "mean_tensile_stress_in_plane_GPa": 0.4, "mean_bond_lengths_A": {"Al–As": 2.451, "Al–P": 2.39, "Ga–As": 2.454, "Ga–P": 2.39}, "band_gap_eV": {"HSE06": 2.067, "HSE06 with spin–orbit coupling": 1.984}, "HSE06_valleys_above_conduction_edge_eV": {"X": [0.0, 0.0, 0.01], "Δ": [0.11, 0.12, 0.12], "Γ": [0.59], "L": [0.62, 0.61, 0.63, 0.64]}, "splitting_of_top_two_valence_bands_from_its_parents_under_this_strain_eV": 0.018, "small_cells_own_highest_level_above_the_valence_edge_eV": 0.001, "structure_before_relaxing": {"cell_A": [[7.99, 0.0, 0.0], [0.0, 11.3, 0.0], [0.0, 0.0, 7.961]], "symbols": ["Al", "As", "Al", "As", "Al", "As", "Al", "As", "Al", "As", "Al", "As", "Al", "P", "Al", "As", "Al", "As", "Ga", "P", "Al", "As", "Ga", "As", "Al", "As", "Ga", "As", "Al", "As", "Al", "As"], "positions_A": [[0.0, 0.0, 0.995], [0.0, 1.412, 2.985], [1.998, 2.825, 2.985], [1.998, 4.238, 0.995], [0.0, 0.0, 4.976], [0.0, 1.412, 6.966], [1.998, 2.825, 6.966], [1.998, 4.238, 4.976], [0.0, 5.65, 0.995], [0.0, 7.062, 2.985], [1.998, 8.475, 2.985], [1.998, 9.888, 0.995], [0.0, 5.65, 4.976], [0.0, 7.062, 6.966], [1.998, 8.475, 6.966], [1.998, 9.888, 4.976], [3.995, 0.0, 0.995], [3.995, 1.412, 2.985], [5.993, 2.825, 2.985], [5.993, 4.238, 0.995], [3.995, 0.0, 4.976], [3.995, 1.412, 6.966], [5.993, 2.825, 6.966], [5.993, 4.238, 4.976], [3.995, 5.65, 0.995], [3.995, 7.062, 2.985], [5.993, 8.475, 2.985], [5.993, 9.888, 0.995], [3.995, 5.65, 4.976], [3.995, 7.062, 6.966], [5.993, 8.475, 6.966], [5.993, 9.888, 4.976]]}, "structure_after_relaxing": {"cell_A": [[7.99, 0.0, 0.0], [0.0, 11.3, 0.0], [0.0, 0.0, 7.962]], "symbols": ["Al", "As", "Al", "As", "Al", "As", "Al", "As", "Al", "As", "Al", "As", "Al", "P", "Al", "As", "Al", "As", "Ga", "P", "Al", "As", "Ga", "As", "Al", "As", "Ga", "As", "Al", "As", "Al", "As"], "positions_A": [[-0.003, -0.001, 0.997], [-0.005, 1.427, 2.979], [1.992, 2.839, 2.983], [1.989, 4.257, 0.99], [-0.01, 0.008, 4.974], [-0.007, 1.424, 6.973], [1.998, 2.829, 6.97], [1.988, 4.253, 4.982], [-0.045, 5.645, 0.953], [-0.005, 7.045, 2.977], [1.995, 8.465, 2.979], [1.991, 9.88, 0.987], [-0.003, 5.685, 5.02], [-0.007, 7.049, 6.977], [1.955, 8.427, 6.974], [1.991, 9.879, 4.985], [3.999, -0.01, 0.991], [4.002, 1.427, 2.979], [6.001, 2.871, 2.943], [6.001, 4.25, 0.986], [4.005, -0.001, 4.981], [4.002, 1.424, 6.973], [5.993, 2.86, 7.007], [6.0, 4.254, 4.983], [4.041, 5.609, 0.991], [4.0, 7.048, 2.976], [5.995, 8.47, 2.986], [5.999, 9.876, 0.984], [3.996, 5.649, 4.98], [4.002, 7.054, 6.977], [6.036, 8.431, 6.967], [5.999, 9.876, 4.988]]}}, "superlattice_before_relaxing": {"cell_A": [[7.99, 0.0, 0.0], [0.0, 11.3, 0.0], [0.0, 0.0, 31.904]], "symbols": ["Ge", "Ge", "Ge", "Ge", "Ge", "Ge", "Ge", "Ge", "Ge", "Ge", "Ge", "Ge", "Ge", "Ge", "Ge", "Ge", "Ge", "Ge", "Ge", "Ge", "Ge", "Ge", "Ge", "Ge", "Ge", "Ge", "Ge", "Ge", "Ge", "Ge", "Ge", "Ge", "Ge", "Ge", "Ge", "Ge", "Ge", "Ge", "Ge", "Ge", "Ge", "Ge", "Ge", "Ge", "Ge", "Ge", "Ge", "Ge", "Ge", "Ge", "Ge", "Ge", "Ge", "Ge", "Ge", "Ge", "Ge", "Ge", "Ge", "Ge", "Ge", "Ge", "Ge", "Ge", "Al", "As", "Al", "As", "Al", "As", "Al", "As", "Al", "As", "Al", "As", "Al", "P", "Al", "As", "Al", "As", "Ga", "P", "Al", "As", "Ga", "As", "Al", "As", "Ga", "As", "Al", "As", "Al", "As", "Al", "As", "Al", "As", "Al", "As", "Al", "As", "Al", "As", "Al", "As", "Al", "P", "Al", "As", "Al", "As", "Ga", "P", "Al", "As", "Ga", "As", "Al", "As", "Ga", "As", "Al", "As", "Al", "As"], "positions_A": [[7.99, 0.0, 0.999], [7.99, 1.412, 2.996], [1.998, 2.825, 2.996], [1.998, 4.238, 0.999], [7.99, 0.0, 4.994], [7.99, 1.412, 6.992], [1.998, 2.825, 6.992], [1.998, 4.238, 4.994], [7.99, 0.0, 8.989], [7.99, 1.412, 10.987], [1.998, 2.825, 10.987], [1.998, 4.238, 8.989], [7.99, 0.0, 12.984], [7.99, 1.412, 14.982], [1.998, 2.825, 14.982], [1.998, 4.238, 12.984], [7.99, 5.65, 0.999], [7.99, 7.062, 2.996], [1.998, 8.475, 2.996], [1.998, 9.888, 0.999], [7.99, 5.65, 4.994], [7.99, 7.062, 6.992], [1.998, 8.475, 6.992], [1.998, 9.888, 4.994], [7.99, 5.65, 8.989], [7.99, 7.062, 10.987], [1.998, 8.475, 10.987], [1.998, 9.888, 8.989], [7.99, 5.65, 12.984], [7.99, 7.062, 14.982], [1.998, 8.475, 14.982], [1.998, 9.888, 12.984], [3.995, 0.0, 0.999], [3.995, 1.412, 2.996], [5.993, 2.825, 2.996], [5.993, 4.238, 0.999], [3.995, 0.0, 4.994], [3.995, 1.412, 6.992], [5.993, 2.825, 6.992], [5.993, 4.238, 4.994], [3.995, 0.0, 8.989], [3.995, 1.412, 10.987], [5.993, 2.825, 10.987], [5.993, 4.238, 8.989], [3.995, 0.0, 12.984], [3.995, 1.412, 14.982], [5.993, 2.825, 14.982], [5.993, 4.238, 12.984], [3.995, 5.65, 0.999], [3.995, 7.062, 2.996], [5.993, 8.475, 2.996], [5.993, 9.888, 0.999], [3.995, 5.65, 4.994], [3.995, 7.062, 6.992], [5.993, 8.475, 6.992], [5.993, 9.888, 4.994], [3.995, 5.65, 8.989], [3.995, 7.062, 10.987], [5.993, 8.475, 10.987], [5.993, 9.888, 8.989], [3.995, 5.65, 12.984], [3.995, 7.062, 14.982], [5.993, 8.475, 14.982], [5.993, 9.888, 12.984], [7.987, 11.299, 16.978], [7.985, 1.427, 18.96], [1.992, 2.839, 18.963], [1.989, 4.257, 16.97], [7.98, 0.008, 20.955], [7.984, 1.424, 22.954], [1.998, 2.829, 22.951], [1.988, 4.253, 20.963], [7.945, 5.645, 16.934], [7.985, 7.045, 18.958], [1.995, 8.465, 18.96], [1.991, 9.88, 16.967], [7.987, 5.685, 21.001], [7.983, 7.049, 22.957], [1.955, 8.427, 22.955], [1.991, 9.879, 20.966], [3.999, 11.29, 16.971], [4.002, 1.427, 18.96], [6.001, 2.871, 18.923], [6.001, 4.25, 16.967], [4.005, 11.299, 20.961], [4.002, 1.424, 22.954], [5.993, 2.86, 22.988], [6.0, 4.254, 20.963], [4.041, 5.609, 16.972], [4.0, 7.048, 18.956], [5.995, 8.47, 18.966], [5.999, 9.876, 16.964], [3.996, 5.649, 20.96], [4.002, 7.054, 22.957], [6.036, 8.431, 22.948], [5.999, 9.876, 20.969], [7.987, 11.299, 24.94], [7.985, 1.427, 26.922], [1.992, 2.839, 26.925], [1.989, 4.257, 24.932], [7.98, 0.008, 28.917], [7.984, 1.424, 30.916], [1.998, 2.829, 30.913], [1.988, 4.253, 28.925], [7.945, 5.645, 24.896], [7.985, 7.045, 26.92], [1.995, 8.465, 26.921], [1.991, 9.88, 24.929], [7.987, 5.685, 28.963], [7.983, 7.049, 30.919], [1.955, 8.427, 30.917], [1.991, 9.879, 28.928], [3.999, 11.29, 24.933], [4.002, 1.427, 26.921], [6.001, 2.871, 26.885], [6.001, 4.25, 24.929], [4.005, 11.299, 28.923], [4.002, 1.424, 30.916], [5.993, 2.86, 30.95], [6.0, 4.254, 28.925], [4.041, 5.609, 24.934], [4.0, 7.048, 26.918], [5.995, 8.47, 26.928], [5.999, 9.876, 24.926], [3.996, 5.649, 28.922], [4.002, 7.054, 30.919], [6.036, 8.431, 30.909], [5.999, 9.876, 28.931]]}, "superlattice_after_relaxing": {"cell_A": [[7.99, 0.0, 0.0], [0.0, 11.3, 0.0], [0.0, 0.0, 31.904]], "symbols": ["Ge", "Ge", "Ge", "Ge", "Ge", "Ge", "Ge", "Ge", "Ge", "Ge", "Ge", "Ge", "Ge", "Ge", "Ge", "Ge", "Ge", "Ge", "Ge", "Ge", "Ge", "Ge", "Ge", "Ge", "Ge", "Ge", "Ge", "Ge", "Ge", "Ge", "Ge", "Ge", "Ge", "Ge", "Ge", "Ge", "Ge", "Ge", "Ge", "Ge", "Ge", "Ge", "Ge", "Ge", "Ge", "Ge", "Ge", "Ge", "Ge", "Ge", "Ge", "Ge", "Ge", "Ge", "Ge", "Ge", "Ge", "Ge", "Ge", "Ge", "Ge", "Ge", "Ge", "Ge", "Al", "As", "Al", "As", "Al", "As", "Al", "As", "Al", "As", "Al", "As", "Al", "P", "Al", "As", "Al", "As", "Ga", "P", "Al", "As", "Ga", "As", "Al", "As", "Ga", "As", "Al", "As", "Al", "As", "Al", "As", "Al", "As", "Al", "As", "Al", "As", "Al", "As", "Al", "As", "Al", "P", "Al", "As", "Al", "As", "Ga", "P", "Al", "As", "Ga", "As", "Al", "As", "Ga", "As", "Al", "As", "Al", "As"], "positions_A": [[7.99, 0.02, 1.051], [7.993, 1.511, 2.99], [1.995, 2.93, 2.996], [1.993, 4.27, 0.954], [7.991, 0.089, 4.985], [7.991, 1.5, 6.983], [1.998, 2.913, 6.997], [2.0, 4.322, 4.999], [7.991, 0.088, 8.98], [7.993, 1.497, 10.978], [1.998, 2.913, 10.994], [1.998, 4.325, 8.994], [7.988, 0.104, 12.983], [7.984, 1.449, 15.022], [1.998, 2.847, 14.932], [1.998, 4.338, 12.987], [7.996, 5.704, 0.994], [7.989, 7.164, 2.973], [1.998, 8.575, 3.002], [1.987, 9.899, 0.953], [7.991, 5.733, 4.969], [7.99, 7.148, 6.972], [1.998, 8.562, 6.996], [1.999, 9.975, 5.001], [7.991, 5.739, 8.976], [7.992, 7.153, 10.974], [1.998, 8.57, 11.0], [1.998, 9.975, 8.995], [7.991, 5.753, 12.974], [7.978, 7.072, 15.027], [1.999, 8.473, 14.946], [1.998, 9.984, 13.007], [3.996, 0.001, 1.033], [3.993, 1.507, 2.972], [5.996, 2.922, 2.993], [5.998, 4.28, 0.959], [3.995, 0.092, 4.978], [3.996, 1.501, 6.981], [5.994, 2.913, 7.0], [5.992, 4.322, 4.998], [3.996, 0.088, 8.978], [3.994, 1.497, 10.977], [5.993, 2.91, 11.01], [5.994, 4.324, 9.004], [3.998, 0.105, 12.984], [4.002, 1.449, 15.025], [5.993, 2.879, 14.984], [5.993, 4.342, 13.007], [3.99, 5.674, 1.045], [3.997, 7.162, 2.992], [5.993, 8.577, 3.004], [6.003, 9.899, 0.957], [3.996, 5.736, 4.983], [3.996, 7.149, 6.982], [5.993, 8.563, 6.995], [5.993, 9.977, 5.001], [3.996, 5.738, 8.98], [3.995, 7.154, 10.973], [5.993, 8.565, 10.993], [5.994, 9.975, 8.993], [3.995, 5.753, 12.971], [4.008, 7.07, 15.021], [5.992, 8.495, 14.928], [5.993, 9.989, 12.989], [7.99, 11.258, 16.973], [7.985, 1.341, 18.987], [1.994, 2.744, 18.975], [1.998, 4.191, 16.993], [7.981, -0.076, 20.973], [7.984, 1.345, 22.964], [1.997, 2.749, 22.948], [1.986, 4.176, 20.962], [7.937, 5.564, 16.982], [7.986, 6.962, 19.0], [1.995, 8.373, 18.967], [1.998, 9.833, 16.998], [7.986, 5.605, 21.03], [7.982, 6.973, 22.976], [1.954, 8.346, 22.953], [1.99, 9.797, 20.965], [3.995, 11.262, 16.981], [4.0, 1.342, 19.002], [5.996, 2.777, 18.938], [5.992, 4.172, 16.994], [4.003, 11.212, 20.986], [4.0, 1.344, 22.967], [5.992, 2.779, 22.984], [6.0, 4.177, 20.966], [4.048, 5.563, 16.97], [3.998, 6.963, 18.979], [5.993, 8.379, 18.969], [5.991, 9.836, 16.992], [3.996, 5.568, 20.978], [4.001, 6.977, 22.968], [6.035, 8.351, 22.947], [5.999, 9.795, 20.968], [7.987, 11.22, 24.946], [7.984, 1.35, 26.926], [1.992, 2.758, 26.91], [1.989, 4.178, 24.924], [7.982, -0.088, 28.909], [7.986, 1.358, 30.893], [1.998, 2.778, 30.909], [1.988, 4.17, 28.901], [7.945, 5.564, 24.903], [7.985, 6.965, 26.923], [1.994, 8.379, 26.9], [1.991, 9.802, 24.919], [7.986, 5.594, 28.959], [7.992, 7.001, 30.892], [1.947, 8.398, 30.905], [1.991, 9.797, 28.888], [3.997, 11.211, 24.941], [4.002, 1.35, 26.925], [5.999, 2.793, 26.864], [6.0, 4.173, 24.915], [4.003, 11.203, 28.913], [3.999, 1.356, 30.888], [5.992, 2.798, 30.928], [6.0, 4.166, 28.891], [4.04, 5.529, 24.938], [3.999, 6.967, 26.922], [5.995, 8.388, 26.912], [5.998, 9.801, 24.918], [3.997, 5.557, 28.92], [3.994, 7.018, 30.892], [6.044, 8.39, 30.915], [5.999, 9.79, 28.907]]}, "run_times": ["r²SCAN+rVV10 relaxation of a strained layer in VASP, 2 runs (4 to 32 atoms): 65 to 1,134 s each on 16 vCPUs (AMD EPYC, Intel Xeon).", "r²SCAN and HSE06 levels of a strained layer in VASP, 2 runs (4 to 32 atoms): 246 to 450 s each on 16 vCPUs (Intel Xeon).", "r²SCAN levels of a strained layer, without and with spin–orbit coupling, in VASP, 2 runs (4 to 32 atoms): 62 to 295 s each on 16 vCPUs (AMD EPYC, Intel Xeon).", "r²SCAN relaxation of the superlattice in VASP (128 atoms): 1,313 s on 60 vCPUs (Intel Xeon)."]}